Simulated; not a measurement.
{"formula": "Pd5AlP", "space_group": "P4/mmm", "property": "electric field gradients and quadrupole couplings", "method": {"name": "r²SCAN", "program": "dft", "known_error": "In our tests on 74 crystals, 83 quadrupole couplings of various elements lay typically 10% from the measured ones, and within 25% four times in five, though small ones can be far off."}, "notes": ["The gradients are for atoms at rest. Vzz is the tensor's principal value of largest size. A coupling is the size of eQVzz/h, for the isotope's tabulated quadrupole moment Q (Stone, IAEA, INDC(NDS)-0833, 2021). A site's number counts its element's sites in the structure's order."], "caution": "Some of these results are doubtful; see the notes after them.", "values": {"sites": {"Pd1": {"Vzz_1e21_V_per_m2": null}, "Pd2": {"Vzz_1e21_V_per_m2": null}, "Al": {"Vzz_1e21_V_per_m2": -0.16, "asymmetry": 0.0, "Vzz_axis": "along c", "isotope": "27Al", "quadrupole_coupling_size_MHz": 0.573, "highest_NQR_line_MHz": 0.172}, "P": {"Vzz_1e21_V_per_m2": 0.22, "asymmetry": 0.0}}}, "structure": {"cell": {"a": 3.896, "c": 6.759}, "sites": [["Pd", "1a", 0, 0, 0], ["Pd", "4i", 0, 0.5, 0.289], ["Al", "1c", 0.5, 0.5, 0], ["P", "1b", 0, 0, 0.5]], "relaxed_in": "r²SCAN", "starting_structure": "a calculated one, made by putting other elements into a structure from the Materials Project or the Crystallography Open Database and relaxing it with the learned potential PET-OMat"}, "ground_state": {"method": "r²SCAN", "program": "dft", "energy_above_hull_meV_per_atom": 0, "magnetic_order": "none"}, "notes_on_the_results": {"notes": ["In 10²¹ V/m², Vzz comes out as −5.39 (asymmetry 0.00) at Pd1 and −2.38 (asymmetry 0.18) at Pd2. That isn't given as a value, since it's what is left of large parts that cancel, on which our codes have disagreed.", "By Löwdin's projections, Al's p orbital along the axis of Vzz holds 0.74 electrons, and the two across it 0.68 each on average. These counts move charge from anions to cations, so they compare only between sites with like neighbours, and to about 0.03 electron. In our tests an imbalance of under 0.2 electron followed the gradient poorly.", "At P, a coarser mesh of k-points may change the gradient by up to a quarter, or by 0.04 × 10²¹ V/m² where it is small."]}, "run_times": {"this_property": ["r²SCAN single point with electric field gradients (7 atoms, 3,872 k-points): 12 s on 16 vCPUs (AMD EPYC).", "r²SCAN single point with electric field gradients (7 atoms, 1,792 k-points): 21 s on 4 vCPUs (AMD EPYC).", "r²SCAN single point (7 atoms, 810 k-points): 16 s on 4 vCPUs (AMD EPYC).", "Together these used 5.7 vCPU-minutes."]}}